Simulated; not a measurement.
{"formula": "C16H13N3O4", "space_group": "P-1", "property": "Bader charges", "method": {"name": "r²SCAN+rVV10, with Bader's analysis of the density", "program": "our DFT code", "known_error": "In our tests on over 100 crystals, our DFT code's and VASP's mean charges of an element differed by 0.01 e in the median, and by about 0.3 e at most, in perchlorates, where our DFT code's match a calculation with all the electrons."}, "notes": ["Sites are numbered by element in the order of the structure's list, and are given only where an element's atoms differ by 0.05 e or more.", "A Bader charge is not an oxidation state: in a salt it's usually smaller, and in an alloy it also counts how the atoms share the space.", "Our own script averages the atoms' charges, and gives any maximum of the density on a bond between two like atoms of a non-metal or metalloid to those atoms."], "caution": "The crystal's structure or ground state is in some doubt; see the notes after the results.", "structure": {"cell": {"a": 8.81, "b": 8.921, "c": 9.414, "alpha": 70.32, "beta": 75.85, "gamma": 75.57}, "sites": [["C", "2i", 0.0142, 0.2788, 0.4357], ["C", "2i", 0.0164, 0.0566, 0.7271], ["C", "2i", 0.076, 0.6547, 0.0539], ["C", "2i", 0.1015, 0.6959, 0.4404], ["C", "2i", 0.1029, 0.8074, 0.2946], ["C", "2i", 0.1329, 0.0352, 0.6023], ["C", "2i", 0.1337, 0.1421, 0.4559], ["C", "2i", 0.2087, 0.6343, 0.1186], ["C", "2i", 0.2304, 0.7763, 0.1607], ["C", "2i", 0.3118, 0.4884, 0.1463], ["C", "2i", 0.3267, 0.3197, 0.6701], ["C", "2i", 0.3596, 0.4522, 0.7208], ["C", "2i", 0.3944, 0.744, 0.1969], ["C", "2i", 0.3717, 0.1535, 0.7817], ["C", "2i", 0.4602, 0.8805, 0.1918], ["C", "2i", 0.4848, 0.5943, 0.2269], ["H", "2i", 0.011, 0.365, 0.3227], ["H", "2i", 0.0185, 0.9663, 0.8378], ["H", "2i", 0.1933, 0.5881, 0.4567], ["H", "2i", 0.2243, 0.1169, 0.3619], ["H", "2i", 0.2185, 0.8859, 0.0632], ["H", "2i", 0.2087, 0.3479, 0.0769], ["H", "2i", 0.2006, 0.3416, 0.6633], ["H", "2i", 0.2663, 0.4797, 0.8143], ["H", "2i", 0.2949, 0.1455, 0.8941], ["H", "2i", 0.3608, 0.5668, 0.6289], ["H", "2i", 0.3852, 0.2527, 0.1438], ["H", "2i", 0.3578, 0.0555, 0.7445], ["H", "2i", 0.3952, 0.3218, 0.5558], ["O", "2i", 0.2678, 0.8102, 0.7598], ["O", "2i", 0.3556, 0.8668, 0.5155], ["O", "2i", 0.3832, 0.0192, 0.1581], ["O", "2i", 0.441, 0.465, 0.2119], ["N", "2i", 0.0374, 0.321, 0.9989], ["N", "2i", 0.2605, 0.8939, 0.6274], ["N", "2i", 0.3039, 0.3557, 0.116]], "relaxed_in": "r²SCAN+rVV10", "starting_structure": "a measured one from the Crystallography Open Database"}, "values": {"mean_charges_e": {"C": 0.25, "H": 0.13, "O": -0.85, "N": -0.77}, "charges_of_unlike_sites_e": {"C1": -0.02, "C2": 0.0, "C3": 0.88, "C4": -0.04, "C5": 0.01, "C6": 0.21, "C7": 0.0, "C8": 0.19, "C9": 0.11, "C10": 1.12, "C11": 0.02, "C12": 0.03, "C13": 0.03, "C14": -0.01, "C15": 1.01, "C16": 0.43, "H1": 0.07, "H2": 0.11, "H3": 0.06, "H4": 0.14, "H5": 0.05, "H6": 0.51, "H7": 0.02, "H8": 0.07, "H9": 0.07, "H10": 0.06, "H11": 0.5, "H12": 0.04, "H13": 0.03, "O1": -0.49, "O2": -0.5, "O3": -1.22, "O4": -1.18, "N1": -1.34, "N2": 0.36, "N3": -1.33}, "mean_basin_volumes_Å3": {"C": 9.1, "H": 5.8, "O": 16.0, "N": 14.5}}, "ground_state": {"method": "r²SCAN+rVV10", "program": "our DFT code", "energy_above_hull_meV_per_atom": 327, "magnetic_order": "none"}, "notes_on_the_results": {"notes": ["The remaining notes are on the crystal's structure and ground state.", "Its volume ends 7% smaller than in the measured structure from which it began. The calculation leaves out thermal and zero-point expansion.", "In our tests on crystals of molecules, so narrow a gap in r²SCAN+rVV10 was typically 25 to 40% narrower than HSE06's, which may itself be too narrow."]}, "run_times": {"this_property": ["Our DFT code, r²SCAN+rVV10 single point with Bader charges (72 atoms, 72 k-points): 1.8 min on 16 vCPUs (Intel Xeon)."]}}